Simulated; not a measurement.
{"defect": "In in place of Si", "place": "2.1 Å into the amorphous SiO₂ from interface 2, amorphous InGaZnO₄ over amorphous SiO₂", "stack": "amorphous SiO₂ on amorphous InGaZnO₄", "series": ["In on the Si site of amorphous SiO₂ in a stack of amorphous SiO₂ on amorphous InGaZnO₄, by its depth at interface 2, amorphous InGaZnO₄ over amorphous SiO₂"], "model": "The clean cell has 245 atoms and is 11.0 × 11.0 Å in the plane. It repeats 14 Å of amorphous InGaZnO₄ and 12 Å of amorphous SiO₂, with no vacuum. The periodic stack has 14 Å of amorphous InGaZnO₄ and 12 Å of amorphous SiO₂, with two abrupt interfaces and no hydrogen. Both glasses were melted and quenched together, with walls to keep their cations from mixing, on the learned potential NEP89, and then annealed on the learned potential PET-MAD, while a restraint kept the layers from polarising along the normal. This one was chosen from 8 that r²SCAN relaxed, by their energies, gaps, built-in fields and odd coordinations. r²SCAN aged it by keeping whichever of 644 local disturbances lowered it, and relaxed its atoms and its period at a fixed area. The disorder of so small a cell leaves a built-in field of about 0.6 V/nm in the amorphous SiO₂, in r²SCAN. It is one model of many possible local structures.", "method": "Plane-wave PAW DFT in our DFT code, with waves that fade out about a cutoff of 510 eV and end at 561, the one k-point (¼, ¼, ¼) and 0.01 eV of Gaussian smearing. The meta-GGA r²SCAN and the screened hybrid HSE06 each relaxed all the atoms, at a fixed lattice. The learned potential PET-MAD, which knows no charge, relaxed 48 starts near this site and proposed 18 forms. Rough neutral single points, and then the relaxed states' orbitals, suggested which charges could be stable with the Fermi level between about -1.0 and 4.2 eV on HSE06's scale below. No charge past ±4 was tried, nor past ±2 in a cell that differs from the clean one only by an O atom or an added H. r²SCAN relaxed the likeliest forms, and some that were built by rule, with the charge +1, 0 or −1. In each charge that it held, it also relaxed any new form among the lowest two that another learned potential found from those forms and 32 or more distortions. That search had two rounds, whose starts and forms are counted together, repeats included. The second had more and other distortions, and handed up to twice as many forms to r²SCAN. HSE06 relaxed the lowest of them and further starts, with the charge +1, 0 or −1. Each charge's lowest state was then solved again, in every functional, with a free spin and a search for lower electronic states. A charge counts only if it stays at the defect. Its periodic images are removed by this study's own solution of Komsa and Pasquarello's model, with a Gaussian charge and a fitted dipole between layers of calculated permittivity, lined up at the far atoms. As a check, HSE06 relaxed each state again in a cell of twice the area, without that search. A layer's band edges are calculated apart, in the same functional on a k-mesh, and lined up by the potential at its inner atoms. They are the bulk material's, and lack a thin layer's confinement, though a monolayer's are those of the lone sheet. A crystal's have r²SCAN's shift from spin–orbit coupling, which nothing else has, and a glass's lie in the tails of its bands. No energy has vibrations or temperature.", "known_errors": "Against 10 measured levels of dangling bonds at Si and SiC under SiO₂, HSE06 was 0.58 eV off on average (28% of the gap). That failed our check, as it did no better between like cases than predicting no change. On Si its +1/0 levels were on average 0.31 eV too low (28%), and its 0/−1 levels 0.13 eV too high (12%). On SiC those of a C adatom over a second-layer C, which may not be the measured centre, were 2.01 eV too high (62%). Against 46 measured levels of main-group defects in bulk crystals, placed in the middle of such stacks' channels, HSE06 gave a value for 43, and was 0.13 eV off on average (7% of the gap). That missed our marks, but beat predicting no change between like cases. Against 24 measured levels of transition metals placed likewise, HSE06 was 0.18 eV off on average (13% of the gap). That passed our check. Against 9 measured levels in insulators, which are less surely assigned, HSE06 gave a value for 7, and was 0.54 eV off on average (8% of the insulator's calculated gap), mostly too low. That missed our marks, but beat predicting no change between like cases. Against 36 measured valence offsets at insulators, HSE06 was 0.73 eV off on average (36% of their size), mostly too low. That missed our marks, but beat predicting no change between like cases. HSE06's isotropic hyperfine couplings were a median of 22% from 9 measured ones. That missed our marks, but beat predicting no change between like cases. This stack's HSE06 barrier for holes from amorphous InGaZnO₄ into amorphous SiO₂, as a mean over its interfaces, is 0.81 eV (51%) under one laboratory's measurement. A 4×4 k-mesh moved r²SCAN's formation energies of seven defects by up to 0.03 eV (about 1%) in a stack on Si that is 12 Å wide, and a Si vacancy's by 0.18 eV (about 5%) in one of 11 Å. The search for forms had one round unless the method says two, and it can miss a lower one, above all in a glass. After one round, a harder search put some charge over 0.1 eV lower in r²SCAN in 18 of 70 random defects, by 0.55 eV on average (19% of those formation energies) and up to 1.3. After two, a third round did so in 8 of 50 others, by 0.47 eV on average (23% of those formation energies) and up to 1.0. A state with fewer than two unpaired electrons had our DFT code's light search for lower electronic states, and its standard one lowered none of 180 such states. In 139 defects, VASP's r²SCAN levels on the same structures differed by 0.02 eV on average (0.8% of the first layer's HSE06 gap).", "notes": ["In HSE06 these atoms have left their sites in the clean stack, by up to 1.9 Å: in charge +1 and 0, O124 and O180; in charge −1, O90, O124 and O180. The energies and levels of such a charge include that rearrangement.", "In HSE06's charge +1 the stack has rebonded well beyond the defect, and an atom over 5 Å away has moved by over 1 Å. Its energy and levels include that rearrangement.", "In HSE06's charge +1 the stack's own anions have bonded to each other (O90–O217), which takes two holes. A level that makes such a bond may be the stack's own, and the search reaches it beside only some defects.", "A cell of twice the area moves HSE06's energy of charge −1 by +0.36 eV, so the values aren't converged to better than that.", "In a cell of twice the area, charge +1 and 0 relaxed to other bonds, which is part of its change there.", "The defect may have further levels in its own layer's wider gap, since a charge whose orbital lies in the bands of amorphous InGaZnO₄ can't be kept on it here."], "conventions": "Edges, levels and orbitals count from each functional's own valence edge of amorphous InGaZnO₄, where that layer comes nearest to the defect. A formation energy has the Fermi level there, and exchanges atoms with tetragonal In and Si. A solid element has its r²SCAN structure, a dense k-mesh, and no spin unless it's Cr, Mn, Fe, Co or Ni. A hybrid's energy for a metal is a doubtful zero, as the program often warned there of an unstable state, and its search lowered Co and Ni by 0.1 to 0.3 eV an atom. Atoms keep their numbers in the clean stack. The near atoms' places count from the defect's centre, with z across the layers. Each is at its periodic image nearest that, so a bond may cross the cell's edge. An IAO charge is an atom's charge in our DFT code's intrinsic atomic orbitals. A distortion includes any shift of whole layers against each other, which so small a cell can exaggerate.", "the_site_in_the_clean_stack_in_HSE06": {"atoms": [{"atom": "Si160", "bonds_angstrom": ["O 1.601", "O 1.628", "O 1.628", "O 1.634"], "bond_angles_degrees": [103.8, 104.5, 109.8, 111.0, 113.0, 114.8], "iao_charge": 1.82}]}, "band_edges_eV": {"HSE06": {"amorphous InGaZnO₄": {"valence": 0.0, "conduction": 2.62}, "amorphous SiO₂": {"valence": -1.02, "conduction": 6.45}}, "HISS": {"amorphous InGaZnO₄": {"valence": 0.0, "conduction": 3.55}, "amorphous SiO₂": {"valence": -1.17, "conduction": 7.37}}, "TASK": {"amorphous InGaZnO₄": {"valence": 0.0, "conduction": 2.47}, "amorphous SiO₂": {"valence": -1.23, "conduction": 7.27}}, "r²SCAN": {"amorphous InGaZnO₄": {"valence": 0.0, "conduction": 1.51}, "amorphous SiO₂": {"valence": -1.02, "conduction": 5.34}}}, "lowest held charges as the Fermi level rises through the gap of amorphous InGaZnO₄": {"HSE06": ["+1", "−1"], "HISS": ["+1", "−1"], "TASK": ["+1", "−1"], "r²SCAN": ["+1", "−1"]}, "charge_transition_levels": [{"charges": "+1/0", "eV": {"HSE06": 1.48, "HISS": 2.03, "TASK": 0.3, "r²SCAN": 0.37}, "against amorphous InGaZnO₄": {"in the gap": ["HSE06", "HISS", "TASK", "r²SCAN"]}, "in_HSE06": {"both_charges_can_be_the_lowest": false, "mass_weighted_distortion_angstrom_root_u": 9.6, "note": "The two charges differ in their bonds, so the distortion and any relaxation energy include that rebonding, which may have a barrier.", "from the edges of amorphous InGaZnO₄, eV": {"over_valence": 1.48, "under_conduction": 1.14}, "from the edges of amorphous SiO₂, eV": {"over_valence": 2.5, "under_conduction": 4.97}, "eV in a cell of twice the area": 1.71}}, {"charges": "+1/−1", "eV": {"HSE06": 1.16, "HISS": 1.65, "TASK": 0.08, "r²SCAN": 0.23}, "against amorphous InGaZnO₄": {"in the gap": ["HSE06", "HISS", "TASK", "r²SCAN"]}, "in_HSE06": {"both_charges_can_be_the_lowest": true, "mass_weighted_distortion_angstrom_root_u": 12.4, "note": "The two charges differ in their bonds, so the distortion and any relaxation energy include that rebonding, which may have a barrier.", "from the edges of amorphous InGaZnO₄, eV": {"over_valence": 1.16, "under_conduction": 1.46}, "from the edges of amorphous SiO₂, eV": {"over_valence": 2.18, "under_conduction": 5.29}, "eV in a cell of twice the area": 1.41}}, {"charges": "0/−1", "eV": {"HSE06": 0.84, "HISS": 1.28, "TASK": -0.13, "r²SCAN": 0.09}, "against amorphous InGaZnO₄": {"in the gap": ["HSE06", "HISS", "r²SCAN"], "under the valence edge": ["TASK"]}, "in_HSE06": {"both_charges_can_be_the_lowest": false, "mass_weighted_distortion_angstrom_root_u": 7.0, "note": "The two charges differ in their bonds, so the distortion and any relaxation energy include that rebonding, which may have a barrier.", "from the edges of amorphous InGaZnO₄, eV": {"over_valence": 0.84, "under_conduction": 1.78}, "from the edges of amorphous SiO₂, eV": {"over_valence": 1.86, "under_conduction": 5.61}, "at the fixed atoms of charge 0": {"vertical_level_eV": 3.31, "relaxation_energy_eV": 2.47}, "eV in a cell of twice the area": 1.12}}], "U = E(q+1) + E(q−1) − 2E(q), in eV, by q": {"0": {"HSE06": -0.64, "HISS": -0.75, "TASK": -0.43, "r²SCAN": -0.28}}, "charge_states": [{"charge": "+1", "formation_energy_eV": {"HSE06": 4.49, "HISS": 4.09, "r²SCAN": 5.26}, "in_HSE06": {"net_spin_moment_mu_B": 0, "atoms": [{"atom": "In246", "bonds_angstrom": {"O126": 1.968, "O120": 2.037, "O124": 2.098, "O71": 2.3, "O217": 2.338}, "iao_charge": 1.35}, {"atom": "Ga17", "bonds_angstrom": {"O108": 1.816, "O140": 1.825, "O189": 1.829, "O114": 1.884}, "bond_angles_degrees": [92.1, 99.3, 110.5, 113.2, 114.3, 123.1], "iao_charge": 1.07, "iao_charge_in_the_clean_stack": 1.08}, {"atom": "O181", "bonds_angstrom": {"Ga2": 1.918, "Zn55": 1.952, "Zn57": 1.98, "Zn59": 2.113}, "bond_angles_degrees": [94.6, 95.3, 107.0, 112.7, 115.7, 126.2], "iao_charge": -1.17, "iao_charge_in_the_clean_stack": -1.08}, {"atom": "In21", "bonds_angstrom": {"O75": 2.001, "O199": 2.071, "O138": 2.119, "O228": 2.122}, "bond_angles_degrees": [91.1, 96.8, 104.2, 106.3, 113.0, 144.7], "iao_charge": 1.31, "iao_charge_in_the_clean_stack": 1.28}, {"atom": "O71", "bonds_angstrom": {"Si154": 1.641, "Zn42": 2.011, "In246": 2.3}, "bond_angles_degrees": [114.0, 119.1, 121.6], "iao_charge": -1.02, "iao_charge_in_the_clean_stack": -1.02}, {"atom": "In34", "bonds_angstrom": {"O210": 1.979, "O92": 2.108, "O199": 2.142, "O185": 2.155, "O103": 2.286}, "iao_charge": 1.34, "iao_charge_in_the_clean_stack": 1.3}, {"atom": "O180", "bonds_angstrom": {"Si170": 1.636, "Zn51": 1.991, "In39": 2.216}, "bond_angles_degrees": [97.0, 129.7, 131.3], "iao_charge": -1.03, "iao_charge_in_the_clean_stack": -0.89}, {"atom": "In39", "bonds_angstrom": {"O117": 2.04, "O92": 2.052, "O124": 2.191, "O228": 2.211, "O180": 2.216}, "iao_charge": 1.29, "iao_charge_in_the_clean_stack": 1.26}], "new_bonds_angstrom": {"In23–O204": 2.22, "In39–O124": 2.19, "Zn51–O180": 1.99, "Zn51–O213": 2.29, "Zn55–O189": 2.17, "Zn59–O181": 2.11, "O71–In246": 2.3, "O90–O217": 1.44, "O120–In246": 2.04, "O124–In246": 2.1, "O126–In246": 1.97, "O217–In246": 2.34}, "broken_bonds_angstrom": {"Ga17–O181": 3.1, "In21–O71": 3.57, "In34–O180": 3.61, "In39–O90": 3.33, "Zn51–O201": 2.85, "Zn59–O90": 3.64, "Zn59–O222": 3.03}, "largest_move_of_a_host_atom_angstrom": {"within 5 Å": 1.73, "beyond": 1.05}, "included_correction_for_periodic_images_eV": 0.06, "near_atoms_angstrom": {"In246": [-0.06, 0.06, -0.01], "O126": [-0.89, -0.89, -1.51], "O120": [1.66, 0.81, -0.81], "O124": [0.39, 1.06, 1.79], "O217": [0.4, -2.02, 0.97], "O71": [-2.18, -0.16, 0.86], "O90": [1.34, -2.18, 2.05], "Si154": [-3.01, -1.45, 0.27], "Si173": [-1.03, -0.77, -3.1], "Si145": [2.13, 1.41, -2.23], "Si170": [-0.16, 2.5, 2.38], "O99": [-2.08, -2.78, 0.41], "Si152": [-0.84, -3.19, 1.34], "Zn42": [-2.66, 0.56, 2.67], "In39": [2.17, 0.89, 3.05], "O132": [3.12, -2.28, 0.04], "O110": [2.36, -2.03, -2.4], "O228": [3.45, -0.63, 2.07], "O180": [0.96, 2.67, 3.56], "O138": [-4.4, -1.53, 1.19], "O117": [1.29, 0.04, 4.68], "O199": [4.52, 1.77, 0.35], "Zn59": [-0.43, -0.95, 4.98], "In34": [3.55, 3.49, 1.18], "O92": [3.7, 2.24, 2.87], "O210": [3.33, 4.19, -0.66], "O75": [-4.57, 0.93, 2.8], "In21": [5.3, 0.13, 1.35], "O103": [2.09, 5.16, 1.76], "Zn57": [0.44, 1.81, 5.84], "Zn51": [1.36, 4.25, 4.71], "O181": [-0.67, 0.37, 6.62], "Zn55": [-2.53, 0.8, 6.21], "O185": [4.71, 4.92, 2.29], "Ga2": [0.01, -0.26, 8.3], "O189": [-2.92, 1.76, 8.11], "O140": [-0.46, 3.82, 8.0], "Ga17": [-1.37, 2.45, 8.79], "O108": [-0.22, 1.18, 9.38], "O114": [-1.6, 3.43, 10.39]}}, "change of HSE06's formation energy in a cell of twice the area, eV": -0.13, "higher_forms_without_the_electronic_search": {"r²SCAN": [{"eV_higher": 0.57, "net_spin_moment_mu_B": 0, "new_bonds_angstrom": {"In23–O204": 2.19, "In39–O124": 2.19, "Zn51–O180": 1.98, "Zn51–O213": 2.29, "Zn55–O189": 2.15, "Zn59–O181": 2.11, "O71–In246": 2.31, "O90–Si152": 1.7, "O90–O217": 1.48, "O120–In246": 2.04, "O124–In246": 2.09, "O126–In246": 1.98, "Si155–O217": 1.7, "O217–In246": 2.34}, "broken_bonds_angstrom": {"Ga17–O181": 3.11, "In21–O71": 3.69, "In34–O180": 3.79, "In39–O90": 4.76, "Zn43–O87": 3.47, "Zn44–O89": 2.6, "Zn51–O201": 2.98, "Zn57–O117": 2.32, "Zn59–O90": 4.91, "Zn59–O222": 3.04, "O90–Si155": 2.43, "Si152–O217": 2.65}}]}}, {"charge": "0", "formation_energy_eV": {"HSE06": 5.97, "HISS": 6.12, "r²SCAN": 5.63}, "in_HSE06": {"net_spin_moment_mu_B": 1, "atoms": [{"atom": "In246", "bonds_angstrom": {"O126": 1.97, "O120": 2.049, "O217": 2.095, "O124": 2.105, "O71": 2.406}, "iao_charge": 1.34}, {"atom": "O90", "bonds_angstrom": {"Si155": 1.617}, "iao_charge": -0.69, "iao_charge_in_the_clean_stack": -0.99}, {"atom": "O217", "bonds_angstrom": {"Si152": 1.627, "In246": 2.095}, "bond_angles_degrees": [129.8], "iao_charge": -0.76, "iao_charge_in_the_clean_stack": -0.91}, {"atom": "Ga7", "bonds_angstrom": {"O214": 1.837, "O208": 1.863, "O189": 1.885, "O69": 1.906}, "bond_angles_degrees": [98.1, 100.8, 104.4, 107.8, 110.3, 131.3], "iao_charge": 1.09, "iao_charge_in_the_clean_stack": 1.09}, {"atom": "O68", "bonds_angstrom": {"Zn60": 1.99, "In38": 2.032, "In40": 2.041}, "bond_angles_degrees": [95.7, 101.7, 120.5], "iao_charge": -0.94, "iao_charge_in_the_clean_stack": -0.93}, {"atom": "In21", "bonds_angstrom": {"O75": 2.006, "O199": 2.075, "O138": 2.099, "O228": 2.114}, "bond_angles_degrees": [90.8, 99.1, 103.7, 105.4, 113.6, 143.6], "iao_charge": 1.31, "iao_charge_in_the_clean_stack": 1.28}, {"atom": "O71", "bonds_angstrom": {"Si154": 1.634, "Zn42": 1.972, "In246": 2.406}, "bond_angles_degrees": [112.6, 120.1, 120.3], "iao_charge": -1.04, "iao_charge_in_the_clean_stack": -1.02}, {"atom": "In34", "bonds_angstrom": {"O210": 1.981, "O92": 2.102, "O199": 2.153, "O185": 2.158, "O103": 2.294}, "iao_charge": 1.34, "iao_charge_in_the_clean_stack": 1.3}], "new_bonds_angstrom": {"In23–O204": 2.26, "In39–O124": 2.19, "Zn51–O180": 1.97, "Zn51–O213": 2.29, "O71–In246": 2.41, "O120–In246": 2.05, "O124–In246": 2.11, "O126–In246": 1.97, "O217–In246": 2.09}, "broken_bonds_angstrom": {"Ga7–O68": 2.6, "In21–O71": 3.55, "In34–O180": 3.53, "In39–O90": 3.49, "Zn51–O201": 2.76, "Zn59–O90": 2.87}, "largest_move_of_a_host_atom_angstrom": {"within 5 Å": 1.69, "beyond": 0.88}, "hirshfeld_spins": {"O90": 0.56, "O217": 0.34}, "hyperfine_couplings_MHz": [{"atom": "O90", "isotope": "O-17", "isotropic": -80.7, "principal_values": [-276.6, 16.0, 18.6]}, {"atom": "O217", "isotope": "O-17", "isotropic": -119.5, "principal_values": [-243.4, -58.0, -57.2]}, {"atom": "Si155", "isotope": "Si-29", "isotropic": 30.4, "principal_values": [28.4, 30.7, 32.2]}, {"atom": "In246", "isotope": "In-115", "isotropic": -13.5, "principal_values": [-20.6, -18.8, -1.2]}], "localised_orbitals": [{"eV": 2.67, "spin": "down", "filling": 0.0, "share_on_the_near_atoms": 0.9, "largest_shares": {"O90": 0.51, "O217": 0.32}}], "included_correction_for_periodic_images_eV": 0.0, "near_atoms_angstrom": {"In246": [0.0, 0.0, 0.0], "O126": [-1.0, -0.73, -1.53], "O120": [1.7, 0.81, -0.82], "O217": [0.34, -1.86, 0.9], "O124": [0.41, 1.1, 1.74], "O71": [-2.23, -0.15, 0.88], "Si173": [-1.06, -0.71, -3.11], "Si152": [-0.72, -3.0, 1.37], "Si154": [-3.04, -1.46, 0.33], "Si145": [2.16, 1.41, -2.23], "Si170": [-0.13, 2.55, 2.33], "O99": [-2.13, -2.77, 0.59], "Zn42": [-2.65, 0.59, 2.66], "In39": [2.15, 0.88, 3.05], "O110": [2.32, -2.02, -2.3], "O90": [1.59, -2.52, 2.49], "O132": [3.11, -2.34, 0.16], "O228": [3.44, -0.64, 2.12], "Si155": [2.99, -2.19, 1.75], "O138": [-4.46, -1.53, 1.21], "O199": [4.54, 1.78, 0.36], "In34": [3.53, 3.5, 1.19], "O92": [3.7, 2.22, 2.86], "O210": [3.33, 4.19, -0.65], "O75": [-4.57, 0.92, 2.8], "In21": [5.26, 0.13, 1.38], "O103": [2.11, 5.21, 1.77], "O185": [4.74, 4.9, 2.3], "Zn60": [3.57, 2.13, 6.75], "In38": [-4.42, 2.93, 6.97], "O189": [-3.02, 1.77, 8.19], "In40": [5.18, -0.29, 7.45], "O68": [5.19, 1.72, 7.83], "O69": [-4.72, -0.41, 9.35], "Ga7": [-4.05, 1.34, 9.71], "O208": [-2.72, 0.88, 10.92], "O214": [-4.9, 2.88, 10.25]}}, "change of HSE06's formation energy in a cell of twice the area, eV": 0.09, "higher_forms_without_the_electronic_search": {"r²SCAN": [{"eV_higher": 0.11, "net_spin_moment_mu_B": 1, "new_bonds_angstrom": {"In23–O204": 2.23, "In39–O124": 2.16, "Zn51–O180": 1.99, "Zn51–O213": 2.22, "Zn55–O189": 2.18, "Zn59–O181": 2.19, "O71–In246": 2.36, "O120–In246": 2.06, "O124–In246": 2.12, "O126–In246": 1.98, "O217–In246": 2.1}, "broken_bonds_angstrom": {"Ga17–O181": 3.1, "In21–O71": 3.56, "In34–O180": 3.63, "In39–O90": 3.67, "Zn44–O89": 2.62, "Zn51–O201": 2.95, "Zn59–O90": 3.63, "Zn59–O222": 2.84}}]}}, {"charge": "−1", "formation_energy_eV": {"HSE06": 6.82, "HISS": 7.39, "r²SCAN": 5.72}, "in_HSE06": {"net_spin_moment_mu_B": 0, "atoms": [{"atom": "In246", "bonds_angstrom": {"O126": 1.979, "O217": 2.026, "O120": 2.051, "O124": 2.121, "O71": 2.402}, "iao_charge": 1.32}, {"atom": "In21", "bonds_angstrom": {"O75": 2.013, "O199": 2.086, "O138": 2.098, "O228": 2.149}, "bond_angles_degrees": [89.6, 101.1, 102.3, 110.4, 115.1, 137.5], "iao_charge": 1.31, "iao_charge_in_the_clean_stack": 1.28}, {"atom": "O71", "bonds_angstrom": {"Si154": 1.631, "Zn42": 1.963, "In246": 2.402}, "bond_angles_degrees": [109.6, 118.7, 122.5], "iao_charge": -1.04, "iao_charge_in_the_clean_stack": -1.02}, {"atom": "In34", "bonds_angstrom": {"O210": 1.993, "O92": 2.114, "O185": 2.133, "O103": 2.196, "O199": 2.21}, "iao_charge": 1.32, "iao_charge_in_the_clean_stack": 1.3}, {"atom": "O180", "bonds_angstrom": {"Si170": 1.649, "Zn51": 1.976, "In39": 2.237}, "bond_angles_degrees": [96.5, 128.1, 131.7], "iao_charge": -1.03, "iao_charge_in_the_clean_stack": -0.89}, {"atom": "In39", "bonds_angstrom": {"O92": 2.056, "O117": 2.074, "O124": 2.151, "O228": 2.181, "O180": 2.237}, "iao_charge": 1.27, "iao_charge_in_the_clean_stack": 1.26}, {"atom": "O90", "bonds_angstrom": {"Si155": 1.599, "Ga8": 1.933}, "bond_angles_degrees": [93.8], "iao_charge": -0.91, "iao_charge_in_the_clean_stack": -0.99}, {"atom": "Zn51", "bonds_angstrom": {"O180": 1.976, "O122": 1.983, "O187": 2.033, "O106": 2.185, "O213": 2.251}, "iao_charge": 1.53, "iao_charge_in_the_clean_stack": 1.51}], "new_bonds_angstrom": {"Ga8–O90": 1.93, "In23–O204": 2.25, "In39–O124": 2.15, "Zn51–O180": 1.98, "Zn51–O213": 2.25, "O71–In246": 2.4, "O120–In246": 2.05, "O124–In246": 2.12, "O126–In246": 1.98, "O217–In246": 2.03}, "broken_bonds_angstrom": {"In21–O71": 3.64, "In34–O180": 3.61, "In39–O90": 4.18, "Zn51–O201": 2.92, "Zn59–O90": 3.5}, "largest_move_of_a_host_atom_angstrom": {"within 5 Å": 1.9, "beyond": 0.98}, "included_correction_for_periodic_images_eV": 0.05, "near_atoms_angstrom": {"In246": [-0.01, -0.02, 0.02], "O126": [-1.05, -0.64, -1.55], "O120": [1.67, 0.81, -0.82], "O217": [0.4, -1.77, 0.96], "O124": [0.36, 1.16, 1.74], "O71": [-2.25, -0.07, 0.88], "Si152": [-0.63, -2.92, 1.36], "Si154": [-3.01, -1.41, 0.33], "Si173": [-1.05, -0.71, -3.12], "Si145": [2.15, 1.4, -2.22], "O99": [-2.09, -2.7, 0.63], "Si170": [-0.2, 2.58, 2.34], "In39": [2.08, 0.88, 3.0], "Zn42": [-2.71, 0.61, 2.66], "O110": [2.38, -2.03, -2.26], "O132": [3.24, -2.34, 0.2], "O228": [3.31, -0.74, 2.22], "Si155": [3.08, -2.35, 1.81], "O90": [1.96, -3.27, 2.49], "O180": [0.91, 2.7, 3.56], "O117": [1.16, -0.02, 4.63], "O199": [4.49, 1.72, 0.41], "O138": [-4.44, -1.49, 1.2], "O92": [3.65, 2.2, 2.89], "In34": [3.55, 3.53, 1.25], "In21": [5.16, 0.05, 1.47], "O210": [3.38, 4.14, -0.64], "O75": [-4.64, 0.88, 2.86], "O103": [2.08, 5.08, 1.76], "O213": [-0.09, 5.3, 3.25], "Ga8": [3.18, -4.74, 2.8], "Zn51": [1.38, 4.29, 4.63], "O185": [4.69, 4.99, 2.31], "O106": [1.89, 3.01, 6.32], "O187": [2.87, -5.33, 4.52], "O122": [0.37, -5.44, 5.77]}}, "change of HSE06's formation energy in a cell of twice the area, eV": 0.36, "higher_forms_without_the_electronic_search": {"r²SCAN": [{"eV_higher": 0.31, "net_spin_moment_mu_B": 0, "new_bonds_angstrom": {"In23–O204": 2.27, "In39–O124": 2.2, "Zn51–O180": 1.96, "O71–In246": 2.49, "O120–In246": 2.1, "O124–In246": 2.12, "O126–In246": 1.99, "O217–In246": 2.01}, "broken_bonds_angstrom": {"In21–O71": 3.33, "In34–O180": 3.38, "Zn51–O201": 2.97}}, {"eV_higher": 0.55, "net_spin_moment_mu_B": 0, "new_bonds_angstrom": {"In21–O92": 2.38, "In23–O204": 2.28, "In34–O120": 2.12, "In39–O124": 2.21, "Zn51–O180": 2.0, "O71–In246": 2.18, "O124–In246": 2.06, "O126–In246": 1.96, "O217–In246": 1.98}, "broken_bonds_angstrom": {"Ga4–O79": 2.64, "In21–O71": 3.47, "In34–O103": 3.29, "In34–O180": 3.62, "Zn51–O201": 2.84}}, {"eV_higher": 0.82, "net_spin_moment_mu_B": 0, "new_bonds_angstrom": {"Ga6–O213": 2.06, "Zn42–O124": 2.28, "O120–In246": 2.03, "O124–In246": 2.06, "O126–In246": 2.0, "O217–In246": 1.99}}]}}], "to_add_to_HSE06's_formation_energies_eV": {"with Si from amorphous SiO₂ that is in equilibrium with the element O": -8.58}, "agreement_of_the_functionals": {"formation_energies_of_one_sign": "3 of 3"}, "run_times": ["r²SCAN relaxation in our DFT code, 21 runs (245 atoms): 102 to 2,082 s each on 16 vCPUs (AMD EPYC, AMD EPYC 9755, Intel Xeon, Intel Xeon 6975P-C).", "search of the defect's forms with the learned potential PET-MAD, 2 runs (245 atoms): 281 to 334 s each on 16 vCPUs (AMD EPYC).", "r²SCAN single point with a search for lower states in our DFT code, 4 runs (245 atoms): 126 to 203 s each on 16 vCPUs (AMD EPYC).", "r²SCAN rough single points on the proposed forms in our DFT code, 3 runs (245 atoms): 47 to 268 s each on 16 vCPUs (AMD EPYC, Intel Xeon).", "relaxations with a learned potential, and not DFT, 4 runs (245 atoms): 8 to 17 s each on one shared H100.", "HSE06 relaxation in our DFT code (245 atoms): 22 s on one H200.", "HSE06 single point with a search for lower states in our DFT code (245 atoms): 39 s on one H200.", "HSE06 relaxation in our DFT code, 2 runs (245 atoms): 618 to 1,272 s each on 16 vCPUs (Intel Xeon, Intel Xeon 6975P-C).", "HSE06 relaxation in our DFT code (245 atoms): 665 s on 32 vCPUs (Intel Xeon).", "HSE06 single point with a search for lower states in our DFT code, 4 runs (245 atoms): 630 to 984 s each on 32 vCPUs (AMD EPYC, Intel Xeon).", "HISS single point with a search for lower states in our DFT code, 3 runs (245 atoms): 668 to 1,325 s each on 32 vCPUs (AMD EPYC, Intel Xeon).", "HISS single point with a search for lower states in our DFT code (245 atoms): 61 s on one H200.", "TASK single point with a search for lower states in our DFT code, 4 runs (245 atoms): 119 to 291 s each on 16 vCPUs (AMD EPYC, Intel Xeon).", "HSE06 relaxation in our DFT code, 4 runs (490 atoms): 27 to 124 s each on one H100."]}